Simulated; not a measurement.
{"formula": "In6Se7", "space_group": "P2_1/m", "property": "Seebeck coefficient against doping and temperature", "of": {"carriers": "holes"}, "method": {"name": "Boltzmann equation at a constant relaxation time, on r²SCAN's bands with spin–orbit coupling and without rVV10", "program": "The DFT code and BoltzTraP2 26.3.1", "known_error": "In our tests on six undoped semimetals at 300 K, it had the wrong sign in four, and missed the measured coefficients by 9 to 177 μV/K. In later tests with the DFT code on ScAs and WSi₂, whose bands overlap by over 1 eV, it had the right signs, and missed their small coefficients by up to 7 μV/K. In our tests on 18 doped crystals with gaps under 1 eV in r²SCAN, it missed 76 measured coefficients by 24 μV/K in the median, and nine in ten by under 100. Our checks add no k-points between the lines that a note describes, so a value can occasionally be off by several times what they show, above all where many bands cross near an edge, as in a supercell."}, "notes": ["The undoped values hang on the gap, and the coefficient above all on the assumption that electrons and holes have the same relaxation time.", "Each mass is that of one parabolic band with as many holes and the same conductivity or Seebeck coefficient. Those are of the holes alone, and count the undoped crystal's own among them.", "The values without an axis are for grains of all orientations side by side. In so low a symmetry the axes are the conductivity's principal ones, which are found anew at each doping and temperature.", "While one sign of carrier conducts, the coefficient depends on how the relaxation time changes with energy, and not on its length. The second set of values has scattering in proportion to the density of states, which in doped crystals missed measurements by more, nearly always falling short, and sometimes had the wrong sign.", "The highest power factor is sought among the dopings of 10¹⁷ to 10²¹ per cm³ that give the coefficient the carriers' own sign, and leave the Fermi level within 0.5 eV of the gap.", "Doping only moves the Fermi level in the static crystal's bands, which is crude at 10²¹ per cm³. Phonon drag and polarons are left out, and whether the crystal can be so doped or so heated isn't calculated."], "caution": "Some of these results are doubtful; see the notes after them.", "structure": {"cell": {"a": 9.465, "b": 4.065, "c": 17.705, "beta": 100.79}, "sites": [["In", "2e", 0.0172, 0.25, 0.1048], ["In", "2e", 0.0679, 0.25, 0.6253], ["In", "2e", 0.328, 0.25, 0.967], ["In", "2e", 0.4709, 0.25, 0.7725], ["In", "2e", 0.6471, 0.25, 0.4529], ["In", "2e", 0.8187, 0.25, 0.6873], ["Se", "2e", 0.1218, 0.25, 0.8412], ["Se", "2e", 0.1637, 0.25, 0.4938], ["Se", "2e", 0.2429, 0.25, 0.2262], ["Se", "2e", 0.5307, 0.25, 0.0933], ["Se", "2e", 0.5559, 0.25, 0.5926], ["Se", "2e", 0.7539, 0.25, 0.3192], ["Se", "2e", 0.8303, 0.25, 0.9674]], "relaxed_in": "r²SCAN+rVV10", "starting_structure": "a calculated one from the Materials Project"}, "values": {"net_doping_per_cm3": [1e+18, 1e+19, 1e+20, 1e+21], "seebeck_coefficient_microvolt_per_K": {"300 K": [65, 167, 64, 19], "600 K": [-28, 72, 115, 40], "900 K": [-61, -26, 122, 58]}, "seebeck_coefficient_with_scattering_by_density_of_states_microvolt_per_K": {"300 K": [3, 104, 11, -8], "600 K": [-42, 9, 34, -6], "900 K": [-38, -27, 29, -3]}, "seebeck_coefficient_by_axis_microvolt_per_K": {"best conducting": {"300 K": [154, 169, 61, 24], "600 K": [51, 132, 106, 53], "900 K": [-70, -31, 122, 75]}, "second": {"300 K": [18, 172, 73, 10], "600 K": [-56, 54, 138, 21], "900 K": [12, 44, 149, 31]}, "third": {"300 K": [-37, 152, 53, 21], "600 K": [-113, -30, 88, 21], "900 K": [-162, -139, 46, 35]}}, "conductivity_over_relaxation_time_1e18_per_ohm_m_s": {"300 K": [0.24, 0.76, 5.3, 18], "600 K": [1.1, 1.2, 4.6, 18], "900 K": [2.6, 2.6, 4.2, 17]}, "conductivity_over_relaxation_time_by_axis_1e18_per_ohm_m_s": {"best conducting": {"300 K": [0.32, 1.2, 8.1, 33], "600 K": [1.3, 1.6, 6.9, 32], "900 K": [3.1, 3.1, 5.8, 31]}, "second": {"300 K": [0.24, 0.68, 5.5, 17], "600 K": [1.3, 1.3, 5.1, 17], "900 K": [2.9, 2.9, 5.1, 17]}, "third": {"300 K": [0.16, 0.38, 2.3, 3.4], "600 K": [0.79, 0.72, 1.9, 3.7], "900 K": [1.8, 1.7, 1.8, 3.8]}}, "undoped_seebeck_coefficient_microvolt_per_K": {"300 K": -19, "600 K": -40, "900 K": -65}, "undoped_seebeck_coefficient_with_scattering_by_density_of_states_microvolt_per_K": {"300 K": -58, "600 K": -47, "900 K": -39}, "undoped_seebeck_coefficient_by_axis_microvolt_per_K": {"best conducting": {"300 K": 67, "600 K": 37, "900 K": -74}, "second": {"300 K": -69, "600 K": -69, "900 K": 9}, "third": {"300 K": -86, "600 K": -120, "900 K": -164}}, "undoped_conductivity_over_relaxation_time_1e18_per_ohm_m_s": {"300 K": 0.23, "600 K": 1.1, "900 K": 2.6}, "undoped_conductivity_over_relaxation_time_by_axis_1e18_per_ohm_m_s": {"best conducting": {"300 K": 0.28, "600 K": 1.3, "900 K": 3.2}, "second": {"300 K": 0.25, "600 K": 1.3, "900 K": 2.9}, "third": {"300 K": 0.17, "600 K": 0.81, "900 K": 1.8}}, "undoped_carriers_of_each_sign_per_cm3": {"300 K": 1.4e+18, "600 K": 8.2e+18, "900 K": 2.4e+19}, "fermi_level_below_the_valence_band_top_eV": {"300 K": [-0.02, 0.03, 0.17, 0.45], "600 K": [-0.04, -0.01, 0.14, 0.44], "900 K": [-0.04, -0.02, 0.1, 0.42]}, "conductivity_mass_in_electron_masses": {"300 K": [0.36, 0.38, 0.53, 1.6], "600 K": [0.48, 0.49, 0.61, 1.6], "900 K": [0.64, 0.64, 0.74, 1.6]}, "seebeck_mass_in_electron_masses": {"300 K": [0.36, 0.37, 0.47, 0.64], "600 K": [0.42, 0.43, 0.48, 0.68], "900 K": [0.48, 0.48, 0.51, 0.65]}, "highest_power_factor_over_relaxation_time_1e10_W_per_m_K2_s": {"300 K": 2.4, "600 K": 6.2, "900 K": 8.5}, "doping_at_that_power_factor_per_cm3": {"300 K": 3e+19, "600 K": 1e+20, "900 K": 2e+20}, "seebeck_coefficient_at_that_power_factor_microvolt_per_K": {"300 K": 117, "600 K": 115, "900 K": 109}, "gap_of_these_bands_eV": 0.06}, "ground_state": {"method": "r²SCAN+rVV10", "program": "dft", "energy_above_hull_meV_per_atom": 16, "magnetic_order": "none"}, "notes_on_the_results": {"notes": ["The undoped crystal's own electrons and holes change the coefficient by 10 μV/K or more up to 10¹⁹ per cm³ at 300 K, up to 10¹⁹ at 600 K and up to 10²⁰ at 900 K, and the second set's often at heavier doping and lower temperature too. Those values, of which some even have their sign reversed, hang on the gap, and on giving electrons and holes the same relaxation time. r²SCAN usually makes a gap too narrow. HSE06 gives these bands a gap of 0.30 eV.", "The bands have a gap of 0.06 eV, against a gap of 0.06 eV without spin–orbit coupling. A narrow gap or an overlap can change much with the method, and these results with it.", "The sums count the calculated bands' states within 1.2 eV of the band edges, with BoltzTraP2's limit on the Fermi function's argument (fd._FD_XMAX) set to 60. For the second set, our script finds the mean squared velocity at each energy in bins of 0.005 meV, on up to eight randomly shifted k-meshes.", "BoltzTraP2 interpolated the bands from 1,043 k-points that symmetry leaves distinct, and misses further points near the edges by about 1 meV. The crystal's lattice planes lie up to 17.4 Å apart, so each k-point near a band edge was put on a line of 16 across the zone, at right angles to those planes. As a check, the sums were repeated with lines of half as many, and with a Fourier series that is smoother from one line to the next, and on a coarser mesh of the interpolated bands, each time with other random shifts. That changes the given tables of Seebeck coefficients and conductivities by 3% or less, with a coefficient's size taken as at least 86 μV/K and at most 500.", "If the real crystal has a gap, even HSE06 may leave it too narrow or closed, since the structure was relaxed without one, which can move the bonds that set it.", "The remaining notes are on the crystal's structure and ground state.", "The ground state's bands, in r²SCAN+rVV10, touch or overlap only slightly, and that functional can close a real gap."]}, "run_times": {"this_property": ["r²SCAN single point (26 atoms, 16 k-points): 12 s on 4 vCPUs (AMD EPYC 9R05).", "r²SCAN single point (26 atoms, 60 k-points): 17 s on 16 vCPUs (AMD EPYC).", "r²SCAN single point with band energies, 3 runs (26 atoms, 36 k-points): from 14 s (bands at 22 k-points) to 46 s (bands at 113 k-points) on 16 vCPUs (AMD EPYC), summing to 83 s.", "r²SCAN+SOC single point with band energies, 3 runs (26 atoms, 30 k-points): from 53 s (bands at 21 k-points) to 2.6 min (bands at 99 k-points) on 16 vCPUs (AMD EPYC), summing to 5.3 min.", "r²SCAN+SOC single point with band energies, 9 runs (26 atoms, 30 k-points): from 2.1 min (bands at 100 k-points) to 7.8 min (bands at 101 k-points) on 16 vCPUs (Intel Xeon), summing to 50 min.", "BoltzTraP2, band interpolation and Boltzmann transport, 4 runs (26 atoms, 9 bands): from 6 s (527 irreducible k-points) to 50 s (1,043 irreducible k-points) on 4 vCPUs (AMD EPYC), summing to 1.9 min.", "Together these used 15 vCPU-hours."]}}